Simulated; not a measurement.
{"formula": "HfTiMn2Ir2Al2", "space_group": "P-4m2", "property": "altermagnetism and spin splitting", "method": {"name": "r²SCAN", "program": "dft", "known_error": "Its classing of a given order agreed with a second analysis for all 137 antiferromagnets in our tests, so it is as sure as the calculated order and structure."}, "notes": ["These values belong to the calculated collinear order, which may well not be the real one, and another order would have others.", "The values leave out spin–orbit coupling.", "The remaining notes are on the crystal's structure and ground state.", "r²SCAN can choose the wrong magnetic order, or give one to a crystal that really has none."], "caution": "The crystal's structure or ground state is in some doubt; see the notes after the results.", "structure": {"cell": {"a": 4.355, "c": 6.382}, "sites": [["Hf", "1a", 0, 0, 0], ["Ti", "1c", 0.5, 0.5, 0.5], ["Mn", "2g", 0, 0.5, 0.2628], ["Ir", "2g", 0, 0.5, 0.7405], ["Al", "1b", 0.5, 0.5, 0], ["Al", "1d", 0, 0, 0.5]], "relaxed_in": "r²SCAN", "starting_structure": "a calculated one from the Open Quantum Materials Database"}, "values": {"is_altermagnet": false, "largest_spin_moment_within_a_sphere_μB": 3.68, "best_other_order_less_best_altermagnet_meV_per_magnetic_atom": -13}, "ground_state": {"method": "r²SCAN", "program": "dft", "energy_above_hull_meV_per_atom": 26, "magnetic_order": "antiferromagnetic"}, "notes_on_the_results": {"notes": ["In the calculated order, spins are opposed in 3/4 of the Mn–Mn pairs at 4.32 Å and in half at 4.36 Å. The real crystal's pattern can be another.", "It isn't an altermagnet, since a translation takes one spin's atoms to the other's, which makes the two spins' bands the same at every k-point. Of the orders that were searched, the best altermagnet lies 13 meV per Mn higher. The two oppose about the same shares of the near pairs of spins, so a list of orders by those shares may show them as one.", "The remaining notes are on the crystal's structure and ground state.", "In its magnetic order, a distortion strains the crystal by up to 2.7%, which is averaged out in the structure that is given.", "The ground state's band edges weren't searched for again with spin–orbit coupling, so its gap with that may be too wide.", "Calculated moments can open a gap as narrow as this crystal's in one that is really a metal, as r²SCAN's do in TaSe₂, though a real gap may also be wider."]}}